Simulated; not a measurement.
{"formula": "SrEr2O4", "space_group": "Pnma", "property": "electric field gradients and quadrupole couplings", "method": {"name": "r²SCAN", "program": "our DFT code", "known_error": "In our tests on 74 crystals, 83 quadrupole couplings of various elements lay typically 10% from the measured ones, and within 25% four times in five, though small ones can be far off."}, "notes": ["The gradients are for atoms at rest. Vzz is the tensor's principal value of largest size. A coupling is the size of eQVzz/h, for the isotope's tabulated quadrupole moment Q (Stone, IAEA, INDC(NDS)-0833, 2021). A site's number counts its element's sites in the structure's order.", "Any hyperfine field from the 4f moments of Er is left out.", "The remaining notes are on the crystal's structure and ground state.", "Er is calculated as trivalent, with its 4f electrons held in the core, so their moment and levels are left out. Its PAW file is pslibrary's, regenerated with an added f projector that was set by agreement with VASP.", "The gap in r²SCAN is usually too narrow, but the 4f levels that are left out, above all Pr's and Tb's, can really lie inside a wide gap, and make the real one narrower still."], "caution": "Some of these results are doubtful; see the notes after them.", "structure": {"cell": {"a": 9.999, "b": 3.366, "c": 11.805}, "sites": [["Sr", "4c", 0.247, 0.25, 0.1502], ["Er", "4c", 0.0756, 0.25, 0.388], ["Er", "4c", 0.0777, 0.25, 0.8903], ["O", "4c", 0.0746, 0.25, 0.5768], ["O", "4c", 0.2893, 0.25, 0.828], ["O", "4c", 0.3762, 0.25, 0.52], ["O", "4c", 0.4837, 0.25, 0.2835]], "relaxed_in": "r²SCAN", "starting_structure": "a calculated one from the Materials Project"}, "values": {"sites": {"Sr": {"Vzz_1e21_V_per_m2": -2.53, "asymmetry": 0.54, "isotope": "87Sr", "quadrupole_coupling_size_MHz": 18.6, "highest_NQR_line_MHz": 3.03}, "Er1": {"Vzz_1e21_V_per_m2": null}, "Er2": {"Vzz_1e21_V_per_m2": null}, "O1": {"Vzz_1e21_V_per_m2": -1.66, "asymmetry": 0.6, "Vzz_axis": "towards a neighbouring Er", "isotope": "17O", "quadrupole_coupling_size_MHz": 1.03, "highest_NQR_line_MHz": 0.291}, "O2": {"Vzz_1e21_V_per_m2": -1.92, "asymmetry": 0.73, "Vzz_axis": "towards a neighbouring Er", "isotope": "17O", "quadrupole_coupling_size_MHz": 1.19, "highest_NQR_line_MHz": 0.329}, "O3": {"Vzz_1e21_V_per_m2": 0.48, "asymmetry": 0.64, "Vzz_axis": "along b", "isotope": "17O", "quadrupole_coupling_size_MHz": 0.297, "highest_NQR_line_MHz": 0.083}, "O4": {"Vzz_1e21_V_per_m2": 2.45, "asymmetry": 0.43, "Vzz_axis": "at 90° to its shortest bond (to Er)", "isotope": "17O", "quadrupole_coupling_size_MHz": 1.52, "highest_NQR_line_MHz": 0.44}}}, "ground_state": {"method": "r²SCAN", "program": "our DFT code", "energy_above_hull_meV_per_atom": 0, "magnetic_order_without_4f_moments": "none"}, "notes_on_the_results": {"notes": ["In 10²¹ V/m², Vzz comes out as +15.4 (asymmetry 0.52) at Er1 and −9.04 (asymmetry 0.93) at Er2. That isn't given as a value, since the 4f electrons are frozen as a round shell, which leaves out their own gradient.", "By Löwdin's projections, O1's p orbital along the axis of Vzz holds 1.68 electrons, and the two across it 1.66 each on average; O2's p orbital along the axis of Vzz holds 1.68 electrons, and the two across it 1.66 each on average; O4's p orbital along the axis of Vzz holds 1.65 electrons, and the two across it 1.67 each on average. These counts move charge from anions to cations, so they compare only between sites with like neighbours, and to about 0.03 electron. In our tests an imbalance of under 0.2 electron followed the gradient poorly.", "Where the asymmetry is near 1, Vzz's sign and axis say little."]}, "run_times": {"this_property": ["Our DFT code, r²SCAN single point with electric field gradients (28 atoms, 108 k-points): 12 s on 16 vCPUs (AMD EPYC).", "Our DFT code, r²SCAN single point (28 atoms, 108 k-points): 16 s on 16 vCPUs (AMD EPYC).", "Together these used 7.5 vCPU-minutes."]}}